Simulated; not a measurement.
{"formula": "Li2SrCaBr6", "space_group": "R3", "property": "electric field gradients and quadrupole couplings", "method": {"name": "r²SCAN+rVV10", "program": "dft", "known_error": "In our tests on 74 crystals, 83 quadrupole couplings of various elements lay typically 10% from the measured ones, and within 25% four times in five, though small ones can be far off."}, "notes": ["The gradients are for atoms at rest. Vzz is the tensor's principal value of largest size. A coupling is the size of eQVzz/h, for the isotope's tabulated quadrupole moment Q (Stone, IAEA, INDC(NDS)-0833, 2021). A site's number counts its element's sites in the structure's order.", "The remaining notes are on the crystal's structure and ground state.", "The gap of a halide in r²SCAN+rVV10 is typically 25 to 35% too narrow, by our tests."], "values": {"sites": {"Li1": {"Vzz_1e21_V_per_m2": 0.011, "asymmetry": 0.0, "isotope": "7Li", "quadrupole_coupling_size_MHz": 0.011, "highest_NQR_line_MHz": 0.006}, "Li2": {"Vzz_1e21_V_per_m2": 0.0}, "Sr": {"Vzz_1e21_V_per_m2": 1.96, "asymmetry": 0.0, "isotope": "87Sr", "quadrupole_coupling_size_MHz": 14.5, "highest_NQR_line_MHz": 2.41}, "Ca": {"Vzz_1e21_V_per_m2": 0.49, "asymmetry": 0.0, "isotope": "43Ca", "quadrupole_coupling_size_MHz": 0.482, "highest_NQR_line_MHz": 0.103}, "Br1": {"Vzz_1e21_V_per_m2": -6.41, "asymmetry": 0.63, "Vzz_axis": "at 88° to its shortest bond (to Li)", "isotope": "79Br", "quadrupole_coupling_size_MHz": 47.9, "highest_NQR_line_MHz": 25.5}, "Br2": {"Vzz_1e21_V_per_m2": -5.27, "asymmetry": 0.39, "Vzz_axis": "at 84° to its shortest bond (to Li)", "isotope": "79Br", "quadrupole_coupling_size_MHz": 39.4, "highest_NQR_line_MHz": 20.2}}}, "structure": {"cell": {"a": 7.143, "c": 19.249}, "sites": [["Li", "3a", 0, 0, 0], ["Li", "3a", 0, 0, 0.4961], ["Sr", "3a", 0, 0, 0.1996], ["Ca", "3a", 0, 0, 0.6939], ["Br", "9b", 0.0034, 0.3655, 0.7582], ["Br", "9b", 0.0069, 0.6171, 0.2604]], "relaxed_in": "r²SCAN+rVV10", "starting_structure": "a calculated one from the Alexandria database"}, "ground_state": {"method": "r²SCAN+rVV10", "program": "dft", "energy_above_hull_meV_per_atom": 34, "magnetic_order": "none"}, "notes_on_the_results": {"notes": ["By Löwdin's projections, Br1's p orbital along the axis of Vzz holds 1.89 electrons, and the two across it 1.84 each on average; Br2's p orbital along the axis of Vzz holds 1.88 electrons, and the two across it 1.84 each on average. These counts move charge from anions to cations, so they compare only between sites with like neighbours, and to about 0.03 electron. In our tests an imbalance of under 0.2 electron followed the gradient poorly.", "At Li2, Vzz is under 0.005 in size, and is counted as zero."]}, "run_times": {"this_property": ["r²SCAN+rVV10 single point with electric field gradients (10 atoms, 162 k-points): 37 s on 4 vCPUs (Intel Xeon).", "r²SCAN+rVV10 single point (10 atoms, 162 k-points): 40 s on 4 vCPUs (Intel Xeon).", "Together these used 5.1 vCPU-minutes."]}}